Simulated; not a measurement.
{"formula": "CoMnCrO4", "space_group": "Imma", "property": "band gap and magnetic moments under pressure", "method": {"name": "r²SCAN+U (U = 2.3 eV on Co, 1.7 eV on Mn and 1 eV on Cr), from cells of slightly less and more volume with the shape and atoms relaxed, at 0 K", "program": "dft", "known_error": "In our tests of r²SCAN on nine mostly stiff crystals without moments, the gap's dE/d ln V was on average 1.0 eV from the measured one and its dE/dP 7 meV per GPa, though a soft crystal's error per GPa can be many times that, and those tests say nothing of a magnet's slopes."}, "notes": ["The remaining notes are on the crystal's structure and ground state.", "In our tests on oxides, the gap in r²SCAN with a U missed measured ones by 0.5 eV on average, and was about as often too wide as too narrow.", "r²SCAN+U can choose the wrong magnetic order, or give one to a crystal that really has none."], "caution": "Some of these results are doubtful; see the notes after them.", "values": {"gap_slope_with_pressure_meV_per_GPa": -3.3, "gap_slope_with_log_volume_eV": 0.63, "least_direct_gap_slope_with_log_volume_eV": 0.21, "log_moment_slope_with_log_volume": 0.55, "hydrostatic_bulk_modulus_GPa": 191}, "structure": {"cell": {"a": 5.86, "b": 5.899, "c": 8.348}, "sites": [["Co", "4c", 0.25, 0.25, 0.25], ["Mn", "4e", 0, 0.25, 0.6244], ["Cr", "4a", 0, 0, 0], ["O", "8h", 0, 0.0333, 0.2379], ["O", "8i", 0.2253, 0.25, 0.0182]], "relaxed_in": "r²SCAN+U (U = 2.3 eV on Co, 1.7 eV on Mn and 1 eV on Cr)", "starting_structure": "a calculated one from the Materials Project"}, "ground_state": {"method": "r²SCAN+U", "program": "dft", "energy_above_hull_meV_per_atom": 75, "band_gap_eV": 1.87, "magnetic_order": "antiferromagnetic"}, "notes_on_the_results": {"notes": ["With 2% less and more volume (steps of 0.02 in ln V), and the shape and atoms relaxed, in the same magnetic order, the pressure changes by +3.98 and −3.65 GPa, which is a bulk modulus of 191 GPa. Each 1% of volume changes a by 0.35%, b by 0.34% and c by 0.31%.", "The r²SCAN+U gap changes by −14 meV when squeezed and by +11 meV when stretched, so dE/d ln V is 0.63 eV and dE/dP is −3.3 meV per GPa.", "The least direct gap changes by −5 meV when squeezed and by +4 meV when stretched, so its dE/d ln V is 0.21 eV and its dE/dP is −1.1 meV per GPa.", "The integral of the spin density's size, which is 1.20 μB per atom, changes by −1.13% when squeezed and by +1.08% when stretched, so d ln m/d ln V is 0.55.", "A slope of under 1 eV in the volume is within the method's error, so even its sign is unsure.", "The remaining notes are on the crystal's structure and ground state.", "In its magnetic order, a distortion shifts atoms by up to 0.01 Å, which is averaged out in the structure that is given."]}, "run_times": {"this_property": ["r²SCAN+U relaxation in a fixed cell, 7 runs (28 atoms, 150 k-points, spin-polarised): from 2.3 min (2 steps) to 15 min (4 steps) on 16 vCPUs (Intel Xeon), summing to 46 min.", "r²SCAN+U single point with band energies, 3 runs (28 atoms, 150 k-points, bands at 61 k-points, spin-polarised): 40 s to 2.7 min each on 16 vCPUs, summing to 4.7 min.", "Together these used 13 vCPU-hours."]}}